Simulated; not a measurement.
{"material": "amorphous Si₂₃Sb₂₁Ag₅Te₅₁", "family": "infrared chalcogenide glasses", "design": {"base": "Te", "second": "Si", "second_percent": 23, "third": "Sb", "third_percent": 21, "fourth": "Ag", "fourth_percent": 5}, "nominal_atomic_percent": {"Ag": 5.0, "Sb": 21.0, "Si": 23.0, "Te": 51.0}, "method": "One cell of this glass, which learned potentials quenched from the melt and DFT then relaxed. One cell's values scatter about the glass's. The melts were cooled under a load, which was chosen to bring six trial glasses near their measured densities. So fast a quench leaves more disorder than a real glass has, and the composition may really crystallise or unmix. VASP then calculated the cells in r²SCAN+rVV10 at one k-point, without spin. A learned potential proposes how the ions follow a strain or a field, and directions in which it slides are pinned. That can leave one cell's modulus a fifth too high. The moduli are Voigt's averages, an upper bound. Neighbours are counted within 0.4 Å of the sum of their covalent radii but not across four-membered rings, and their means are over the atoms. The mean bond length averages each kind of bond's median. The formation energy is from the elements' crystals and molecules, with no correction. The electrons' responses are plain r²SCAN's. The spectrum is of independent electrons on a finer mesh, with the empty bands raised by HSE06's shift. Tauc's line is fitted where α is 100,000 to 400,000 per cm. The index is at 1550 nm, from that spectrum alone. The index leaves out the defects' absorption, below the Tauc gap or under 0.25 eV in r²SCAN. A nearly gapless cell's index can be a fifth from the others'.", "check_against_measurements": {"summary": "Against measurements on chalcogenide films and glasses, this method's mean error, and its root-mean-square error in a change, were: density 3% low and 4% (32 cases, and 1 with no value); Young's modulus 14% low and 20% (32 cases); index 7% high and 11% (18 cases); dielectric constant κ 4% high and 24% (8 cases, and 2 with no value); Tauc gap 22% low and 29% (27 cases). Over amorphous materials of all sorts, they were 1% high and 2% for 50 bond lengths, and 1% high and 13% for 53 coordination numbers. Between like materials the Tauc gap did no better than predicting no change. There were too few cases to judge dielectric constant κ. No formation energy or thermal conductivity was compared.", "properties": {"density": {"bar": "met", "least_change_taken_as_resolved": "10%"}, "Young's modulus": {"bar": "missed, with an error in a change of 20%, against a bar of 13% and 44% for predicting no change", "least_change_taken_as_resolved": "22%"}, "refractive index": {"bar": "missed, with an error in a change of 11%, against a bar of 3.5% and 22% for predicting no change", "least_change_taken_as_resolved": "13%"}, "mean bond length": {"bar": "missed, with an error in a change of 2.7% among films, against a bar of 2% and 22% for predicting no change", "least_change_taken_as_resolved": "4%"}, "mean coordination number": {"bar": "missed, with an error in a change of 13% (15% among films), against a bar of 10% and 69% for predicting no change", "least_change_taken_as_resolved": "17%"}}, "failed": {"Tauc gap, between like materials": "an error in a change of 29%, against a bar of 9% and 24% for predicting no change"}}, "atoms_in_the_cell": {"Ag": 5, "Sb": 21, "Si": 23, "Te": 51}, "density_g_per_cm3": 5.107, "youngs_modulus_gpa": 21.011, "mean_coordination": 2.88, "mean_bond_length_angstrom": 2.674, "formation_energy_ev_per_atom": 0.049, "bulk_modulus_gpa": 14.24, "shear_modulus_gpa": 8.377, "failures": [], "structure_from_the_learned_potential": {"cubic_cell_side_angstrom": 14.647, "positions_angstrom": {"Ag": [[13.2, 10.008, 1.085], [11.865, 6.768, 5.226], [2.264, 8.483, 6.026], [2.873, 3.821, 7.576], [2.421, 0.001, 9.188]], "Sb": [[2.127, 10.515, 2.03], [7.106, 4.529, 13.361], [6.853, 11.942, 12.881], [2.451, 5.719, 13.639], [13.805, 8.302, 11.614], [7.739, 3.223, 9.212], [5.142, 1.103, 11.576], [13.02, 11.24, 4.905], [9.332, 4.66, 2.733], [14.488, 6.807, 6.125], [8.03, 6.846, 4.033], [7.02, 10.776, 8.178], [3.818, 11.014, 11.924], [9.833, 9.597, 10.889], [13.056, 6.522, 0.339], [6.443, 0.733, 4.802], [9.851, 1.86, 5.777], [11.582, 2.107, 1.89], [8.95, 0.237, 8.048], [14.503, 11.851, 12.704], [11.704, 0.616, 8.98]], "Si": [[6.354, 9.649, 2.156], [4.834, 12.232, 4.578], [14.144, 1.665, 1.209], [1.716, 4.219, 3.789], [5.498, 4.088, 3.909], [1.05, 8.634, 9.785], [11.96, 1.241, 12.576], [3.152, 7.462, 9.76], [12.1, 6.704, 8.815], [8.523, 9.811, 1.254], [0.298, 4.234, 5.603], [6.239, 6.844, 14.319], [9.12, 5.435, 0.259], [11.892, 3.252, 6.656], [4.619, 5.66, 2.435], [8.558, 11.86, 4.455], [0.208, 9.115, 7.636], [6.518, 10.673, 4.271], [12.558, 8.88, 8.082], [6.287, 7.272, 2.029], [1.102, 12.866, 1.147], [14.16, 2.514, 7.023], [9.413, 7.828, 0.333]], "Te": [[14.101, 0.354, 5.737], [1.443, 0.417, 2.328], [0.514, 3.991, 1.533], [0.972, 2.249, 9.053], [14.432, 5.753, 8.8], [10.278, 0.794, 14.396], [5.103, 9.1, 10.181], [6.721, 5.049, 5.833], [11.168, 9.336, 6.051], [2.492, 6.618, 3.39], [4.796, 14.063, 2.87], [10.214, 10.566, 3.065], [9.127, 11.822, 14.528], [3.526, 2.763, 4.81], [14.306, 1.82, 13.319], [6.094, 14.444, 13.958], [6.076, 8.979, 6.014], [11.55, 8.768, 13.945], [8.659, 8.506, 8.597], [3.632, 6.522, 7.507], [6.938, 2.689, 2.399], [12.724, 4.069, 4.36], [11.088, 7.037, 2.559], [3.492, 5.286, 11.059], [7.895, 1.468, 11.4], [0.874, 9.431, 13.847], [8.515, 14.075, 3.26], [13.271, 12.776, 0.735], [10.51, 5.287, 7.409], [2.144, 13.331, 13.513], [11.351, 4.39, 14.168], [14.344, 9.245, 3.449], [5.392, 13.416, 6.703], [11.539, 0.078, 4.354], [7.687, 5.644, 10.815], [14.626, 11.632, 7.183], [14.285, 5.628, 12.281], [9.471, 12.19, 6.843], [4.007, 8.043, 14.093], [12.14, 10.738, 9.712], [2.595, 11.118, 4.799], [4.559, 13.317, 10.191], [11.978, 13.706, 11.345], [1.544, 11.154, 10.204], [5.176, 2.319, 8.571], [8.439, 12.298, 10.511], [11.291, 2.845, 10.714], [4.875, 11.182, 0.822], [4.26, 4.023, 0.544], [7.673, 8.505, 13.081], [11.099, 6.765, 11.075]]}}, "structure_relaxed_by_dft": {"cubic_cell_side_angstrom": 14.937, "positions_angstrom": {"Ag": [[12.672, 10.419, 1.537], [12.32, 6.808, 5.107], [2.109, 7.743, 6.412], [3.057, 4.211, 8.791], [2.61, 0.112, 9.317]], "Sb": [[1.964, 10.975, 2.11], [7.37, 4.61, 13.841], [6.872, 12.14, 13.308], [2.428, 6.181, 14.125], [14.439, 8.564, 11.972], [7.773, 3.526, 9.369], [5.198, 1.121, 11.645], [13.291, 11.253, 5.107], [9.504, 4.837, 2.784], [14.652, 6.457, 6.454], [8.184, 7.074, 4.07], [7.237, 10.919, 8.166], [3.522, 11.274, 12.323], [10.017, 9.36, 10.861], [13.355, 6.773, 0.394], [6.81, 0.842, 4.798], [10.362, 1.658, 6.436], [11.752, 2.26, 1.452], [8.241, 14.653, 9.118], [14.435, 12.097, 12.979], [11.107, 0.252, 8.844]], "Si": [[6.522, 9.912, 2.076], [4.93, 12.811, 4.268], [14.379, 1.914, 0.998], [1.823, 4.265, 3.838], [5.615, 4.288, 3.882], [1.247, 8.895, 10.045], [12.53, 1.106, 12.451], [3.346, 7.76, 10.156], [12.387, 6.692, 9.091], [8.757, 10.014, 1.309], [0.281, 4.048, 5.556], [6.531, 6.941, 14.722], [9.425, 5.649, 0.302], [12.314, 3.304, 6.813], [4.69, 5.916, 2.478], [8.628, 12.222, 4.459], [0.324, 8.95, 7.871], [6.54, 11.124, 4.109], [12.925, 8.827, 8.266], [6.402, 7.504, 2.108], [0.777, 13.185, 1.13], [14.574, 2.469, 7.187], [9.654, 8.075, 0.257]], "Te": [[14.328, 0.119, 6.372], [0.971, 0.422, 2.423], [0.508, 4.172, 1.598], [1.056, 2.285, 9.256], [14.716, 5.719, 9.284], [10.724, 0.807, 14.234], [5.131, 9.464, 10.655], [6.838, 5.3, 5.81], [11.553, 9.258, 6.211], [2.495, 6.729, 3.57], [5.198, 14.777, 2.733], [10.246, 10.588, 3.313], [9.269, 12.019, 14.803], [3.689, 2.906, 4.806], [14.661, 2.132, 13.409], [6.292, 14.783, 14.064], [6.103, 9.435, 5.888], [11.846, 8.994, 14.218], [8.618, 8.466, 8.589], [4.073, 6.686, 8.001], [7.139, 2.955, 2.364], [12.981, 3.946, 4.406], [11.428, 7.199, 2.576], [3.4, 5.582, 11.486], [8.027, 1.5, 11.408], [1.306, 9.532, 13.971], [8.988, 14.484, 3.377], [13.259, 12.985, 0.617], [10.88, 5.288, 7.576], [1.754, 13.663, 13.747], [11.689, 4.568, 14.445], [14.659, 9.537, 3.29], [5.543, 13.759, 6.524], [11.945, 0.028, 4.763], [7.507, 5.684, 11.183], [0.197, 11.414, 7.237], [14.535, 5.815, 12.511], [9.428, 12.352, 6.881], [4.358, 8.177, 14.42], [12.252, 10.719, 9.783], [2.581, 12.047, 4.633], [4.604, 13.612, 10.404], [13.027, 13.922, 11.248], [1.522, 11.456, 10.349], [5.282, 2.445, 8.689], [8.709, 12.404, 10.764], [11.604, 2.549, 10.517], [5.094, 11.523, 0.775], [4.215, 4.324, 0.566], [7.888, 8.593, 13.344], [11.32, 6.847, 11.327]]}}, "run_times": ["melt and quench on the learned potential PET-MAD-S 1.6, 6 runs (100 atoms): 2,780 to 3,892 s each on 4 vCPUs (AMD EPYC, Intel Xeon).", "r²SCAN+rVV10 relaxation in VASP, 6 runs (100 atoms): 429 to 1,448 s each on 16 vCPUs (AMD EPYC, Intel Xeon).", "r²SCAN response to a field in VASP, with no result, 3 runs: 73 to 5,044 s each on 16 vCPUs (AMD EPYC, Intel Xeon).", "r²SCAN+rVV10 elastic constants in VASP, 6 runs (100 atoms): 790 to 1,219 s each on 16 vCPUs (AMD EPYC, Intel Xeon).", "HSE06 levels in VASP, 4 runs (100 atoms): 159 to 237 s each on 16 vCPUs (AMD EPYC, Intel Xeon).", "r²SCAN optical spectrum in VASP, 4 runs (100 atoms): 447 to 820 s each on 16 vCPUs (AMD EPYC, Intel Xeon).", "r²SCAN response to a field in VASP (100 atoms): 4,628 s on 16 vCPUs (AMD EPYC).", "r²SCAN+rVV10 force constants in VASP (100 atoms): 667 s on 16 vCPUs (AMD EPYC)."]}